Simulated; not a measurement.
{"formula": "Ti6Ga2C", "space_group": "Fm-3m", "property": "a calculation that gave no result", "of": {"calculation": "magnetocrystalline anisotropy", "settings": {"functional": "r2SCAN", "self-consistent": false}}, "method": {"name": "magnetocrystalline anisotropy, for the crystal as relaxed in r²SCAN", "program": "dft"}, "caution": "The crystal's structure or ground state is in some doubt; see the notes after the results.", "structure": {"cell": {"a": 8.174}, "sites": [["Ti", "24e", 0.2546, 0, 0], ["Ga", "8c", 0.25, 0.25, 0.25], ["C", "4a", 0, 0, 0]], "relaxed_in": "r²SCAN", "starting_structure": "a calculated one from the Alexandria database"}, "ground_state": {"method": "r²SCAN", "program": "dft", "energy_above_hull_meV_per_atom": 65, "magnetic_order": "ferromagnetic"}, "notes_on_the_results": {"notes": ["No orbital moments are given, since the spins' response to spin–orbit coupling could not be solved. By its cubic symmetry the crystal has no anisotropy of second order.", "The remaining notes are on the crystal's structure and ground state.", "DFT often gives a metal weak moments that the real one lacks, so this one's may not be real."]}, "run_times": {"this_calculation": ["r²SCAN single point with force-theorem magnetic anisotropy, stopped by an error (9 atoms, 7×7×7 k-mesh, spin-polarised): 13 s on 16 vCPUs (AMD EPYC)."]}}